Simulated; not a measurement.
{"series": "recombinative desorption, as the cover of the other sites changes (reaction: CH₃* + H* → CH₄(g); crystal: Si; face: (001)-2×1; at facing atoms of two dimer rows (Ge–CH₃ and Ge–H))", "what_changes": "the cover of the other sites", "about": "These values are gathered from the members' own records, and the series may have further members that aren't given here. A pair of members is compared in the methods that have both. The methods disagree on it if two put it in opposite orders, each by more than any stated margin, and it's otherwise too close to tell if one is within that margin. Signs are counted likewise. A percentage is null where the mean size is within the margin. Agreement between methods doesn't show that they're right.", "quantities": [{"quantity": "the barrier from the lowest earlier minimum on the surface to the saddle, in eV", "methods_and_checks": [{"for": ["H"], "about": "Plane-wave PAW DFT on slabs in the DFT code, with no zero-point terms. A learned potential proposed the structures, r²SCAN+rVV10 converged them, and any other method is a single point on those. This sort of step missed our check against measurements. Against 6 measured barriers to the desorption of H₂ from Si, Ge and diamond, and of HCl and HBr from Ge, with zero-point terms added and the lowest of our mechanisms for each, r²SCAN+rVV10 was off by 0.33 eV on average (15% of their mean size), and too high in 4. On the same structures the error was 0.34 eV (15%) in HSE06-D3(BJ), 0.43 eV (19%) in rev-vdW-DF2, 0.49 eV (21%) in RPBE. Of 8 differences over 0.3 eV between those cases, r²SCAN+rVV10 had the right sign in 8, and was off by 0.63 eV (39%) on average. Most of the references rest on desorption peaks with an assumed prefactor, and are uncertain by about 15%. The largest misses, on diamond, are each for one mechanism. RPBE has no dispersion term, so can put a state that dispersion binds, as it does a large adsorbed molecule, far too high. The methods' agreement is therefore also counted without it. A value “on a cluster” is a hybrid's on the slab, corrected to the named method on a cluster that is cut from it, and so isn't independent of that hybrid's."}, {"for": ["none"], "about": "Plane-wave PAW DFT on slabs in the DFT code, with no zero-point terms. A learned potential proposed the structures, r²SCAN+rVV10 converged them, and any other method is a single point on those. This sort of step missed our check against measurements. Against 6 measured barriers to the desorption of H₂ from Si, Ge and diamond, and of HCl and HBr from Ge, with zero-point terms added and the lowest of our mechanisms for each, r²SCAN+rVV10 was off by 0.33 eV on average (15% of their mean size), and too high in 4. On the same structures the error was 0.34 eV (15%) in HSE06-D3(BJ), 0.43 eV (19%) in rev-vdW-DF2, 0.49 eV (21%) in RPBE. Of 8 differences over 0.3 eV between those cases, r²SCAN+rVV10 had the right sign in 8, and was off by 0.63 eV (39%) on average. Most of the references rest on desorption peaks with an assumed prefactor, and are uncertain by about 15%. The largest misses, on diamond, are each for one mechanism. RPBE has no dispersion term, so can put a state that dispersion binds, as it does a large adsorbed molecule, far too high. The methods' agreement is therefore also counted without it."}], "members": [{"member": "H", "note": "Its own record lists a doubt.", "r²SCAN+rVV10": 2.27, "HSE06-D3(BJ)": 2.43, "rev-vdW-DF2": 2.04, "RPBE": 2.23, "ωB97M-V on a cluster": 2.97}, {"member": "none", "note": "Its own record lists a doubt. In one of its states a bare dimer is flat, and the methods disagree on what that costs.", "r²SCAN+rVV10": 2.21, "HSE06-D3(BJ)": 2.37, "rev-vdW-DF2": 1.97, "RPBE": 2.16}], "agreement": {"margin": 0.03, "all methods but RPBE and ωB97M-V on a cluster": {"on_each_member's_sign": {"agree": 2, "disagree": 0}, "on_each_pair's_order": {"agree": 1, "disagree": 0}}, "all methods": {"on_each_member's_sign": {"agree": 2, "disagree": 0}, "on_each_pair's_order": {"agree": 1, "disagree": 0}}, "HSE06-D3(BJ) against r²SCAN+rVV10": {"on_each_member's_sign": {"agree": 2, "disagree": 0}, "on_each_pair's_order": {"agree": 1, "disagree": 0}, "mean_difference": 0.16, "mean_absolute_difference_as_percent_of_the_mean_size": 7.1, "mean_absolute_difference_in_changes_between_members_as_percent_of_their_mean_size": 0.0}, "rev-vdW-DF2 against r²SCAN+rVV10": {"on_each_member's_sign": {"agree": 2, "disagree": 0}, "on_each_pair's_order": {"agree": 1, "disagree": 0}, "mean_difference": -0.235, "mean_absolute_difference_as_percent_of_the_mean_size": 10.5, "mean_absolute_difference_in_changes_between_members_as_percent_of_their_mean_size": 16.7}, "RPBE against r²SCAN+rVV10": {"on_each_member's_sign": {"agree": 2, "disagree": 0}, "on_each_pair's_order": {"agree": 1, "disagree": 0}, "mean_difference": -0.045, "mean_absolute_difference_as_percent_of_the_mean_size": 2.0, "mean_absolute_difference_in_changes_between_members_as_percent_of_their_mean_size": 16.7}}}, {"quantity": "the largest rise on the whole way from the reactants to the products, any desorption included, in eV", "methods_and_checks": [{"for": ["H"], "about": "Plane-wave PAW DFT on slabs in the DFT code, with no zero-point terms. A learned potential proposed the structures, r²SCAN+rVV10 converged them, and any other method is a single point on those. This sort of step missed our check against measurements. Against 6 measured barriers to the desorption of H₂ from Si, Ge and diamond, and of HCl and HBr from Ge, with zero-point terms added and the lowest of our mechanisms for each, r²SCAN+rVV10 was off by 0.33 eV on average (15% of their mean size), and too high in 4. On the same structures the error was 0.34 eV (15%) in HSE06-D3(BJ), 0.43 eV (19%) in rev-vdW-DF2, 0.49 eV (21%) in RPBE. Of 8 differences over 0.3 eV between those cases, r²SCAN+rVV10 had the right sign in 8, and was off by 0.63 eV (39%) on average. Most of the references rest on desorption peaks with an assumed prefactor, and are uncertain by about 15%. The largest misses, on diamond, are each for one mechanism. RPBE has no dispersion term, so can put a state that dispersion binds, as it does a large adsorbed molecule, far too high. The methods' agreement is therefore also counted without it. A value “on a cluster” is a hybrid's on the slab, corrected to the named method on a cluster that is cut from it, and so isn't independent of that hybrid's."}, {"for": ["none"], "about": "Plane-wave PAW DFT on slabs in the DFT code, with no zero-point terms. A learned potential proposed the structures, r²SCAN+rVV10 converged them, and any other method is a single point on those. This sort of step missed our check against measurements. Against 6 measured barriers to the desorption of H₂ from Si, Ge and diamond, and of HCl and HBr from Ge, with zero-point terms added and the lowest of our mechanisms for each, r²SCAN+rVV10 was off by 0.33 eV on average (15% of their mean size), and too high in 4. On the same structures the error was 0.34 eV (15%) in HSE06-D3(BJ), 0.43 eV (19%) in rev-vdW-DF2, 0.49 eV (21%) in RPBE. Of 8 differences over 0.3 eV between those cases, r²SCAN+rVV10 had the right sign in 8, and was off by 0.63 eV (39%) on average. Most of the references rest on desorption peaks with an assumed prefactor, and are uncertain by about 15%. The largest misses, on diamond, are each for one mechanism. RPBE has no dispersion term, so can put a state that dispersion binds, as it does a large adsorbed molecule, far too high. The methods' agreement is therefore also counted without it."}], "members": [{"member": "H", "note": "Its own record lists a doubt.", "r²SCAN+rVV10": 2.27, "HSE06-D3(BJ)": 2.43, "rev-vdW-DF2": 2.04, "RPBE": 2.23, "ωB97M-V on a cluster": 2.97}, {"member": "none", "note": "Its own record lists a doubt. In one of its states a bare dimer is flat, and the methods disagree on what that costs.", "r²SCAN+rVV10": 2.21, "HSE06-D3(BJ)": 2.37, "rev-vdW-DF2": 1.97, "RPBE": 2.16}], "agreement": {"margin": 0.03, "all methods but RPBE and ωB97M-V on a cluster": {"on_each_member's_sign": {"agree": 2, "disagree": 0}, "on_each_pair's_order": {"agree": 1, "disagree": 0}}, "all methods": {"on_each_member's_sign": {"agree": 2, "disagree": 0}, "on_each_pair's_order": {"agree": 1, "disagree": 0}}, "HSE06-D3(BJ) against r²SCAN+rVV10": {"on_each_member's_sign": {"agree": 2, "disagree": 0}, "on_each_pair's_order": {"agree": 1, "disagree": 0}, "mean_difference": 0.16, "mean_absolute_difference_as_percent_of_the_mean_size": 7.1, "mean_absolute_difference_in_changes_between_members_as_percent_of_their_mean_size": 0.0}, "rev-vdW-DF2 against r²SCAN+rVV10": {"on_each_member's_sign": {"agree": 2, "disagree": 0}, "on_each_pair's_order": {"agree": 1, "disagree": 0}, "mean_difference": -0.235, "mean_absolute_difference_as_percent_of_the_mean_size": 10.5, "mean_absolute_difference_in_changes_between_members_as_percent_of_their_mean_size": 16.7}, "RPBE against r²SCAN+rVV10": {"on_each_member's_sign": {"agree": 2, "disagree": 0}, "on_each_pair's_order": {"agree": 1, "disagree": 0}, "mean_difference": -0.045, "mean_absolute_difference_as_percent_of_the_mean_size": 2.0, "mean_absolute_difference_in_changes_between_members_as_percent_of_their_mean_size": 16.7}}}, {"quantity": "the reaction energy, in eV", "methods_and_checks": [{"for": ["H"], "about": "Plane-wave PAW DFT on slabs in the DFT code, with no zero-point terms. A learned potential proposed the structures, r²SCAN+rVV10 converged them, and any other method is a single point on those. This sort of step missed our check against measurements. Against 6 measured barriers to the desorption of H₂ from Si, Ge and diamond, and of HCl and HBr from Ge, with zero-point terms added and the lowest of our mechanisms for each, r²SCAN+rVV10 was off by 0.33 eV on average (15% of their mean size), and too high in 4. On the same structures the error was 0.34 eV (15%) in HSE06-D3(BJ), 0.43 eV (19%) in rev-vdW-DF2, 0.49 eV (21%) in RPBE. Of 8 differences over 0.3 eV between those cases, r²SCAN+rVV10 had the right sign in 8, and was off by 0.63 eV (39%) on average. Most of the references rest on desorption peaks with an assumed prefactor, and are uncertain by about 15%. The largest misses, on diamond, are each for one mechanism. RPBE has no dispersion term, so can put a state that dispersion binds, as it does a large adsorbed molecule, far too high. The methods' agreement is therefore also counted without it. A value “on a cluster” is a hybrid's on the slab, corrected to the named method on a cluster that is cut from it, and so isn't independent of that hybrid's."}, {"for": ["none"], "about": "Plane-wave PAW DFT on slabs in the DFT code, with no zero-point terms. A learned potential proposed the structures, r²SCAN+rVV10 converged them, and any other method is a single point on those. This sort of step missed our check against measurements. Against 6 measured barriers to the desorption of H₂ from Si, Ge and diamond, and of HCl and HBr from Ge, with zero-point terms added and the lowest of our mechanisms for each, r²SCAN+rVV10 was off by 0.33 eV on average (15% of their mean size), and too high in 4. On the same structures the error was 0.34 eV (15%) in HSE06-D3(BJ), 0.43 eV (19%) in rev-vdW-DF2, 0.49 eV (21%) in RPBE. Of 8 differences over 0.3 eV between those cases, r²SCAN+rVV10 had the right sign in 8, and was off by 0.63 eV (39%) on average. Most of the references rest on desorption peaks with an assumed prefactor, and are uncertain by about 15%. The largest misses, on diamond, are each for one mechanism. RPBE has no dispersion term, so can put a state that dispersion binds, as it does a large adsorbed molecule, far too high. The methods' agreement is therefore also counted without it."}], "members": [{"member": "H", "note": "Its own record lists a doubt.", "r²SCAN+rVV10": 1.36, "HSE06-D3(BJ)": 1.41, "rev-vdW-DF2": 1.29, "RPBE": 0.94}, {"member": "none", "note": "Its own record lists a doubt. In one of its states a bare dimer is flat, and the methods disagree on what that costs.", "r²SCAN+rVV10": 0.81, "HSE06-D3(BJ)": 0.73, "rev-vdW-DF2": 0.3, "RPBE": -0.05}], "agreement": {"margin": 0.03, "all methods but RPBE": {"on_each_member's_sign": {"agree": 2, "disagree": 0}, "on_each_pair's_order": {"agree": 1, "disagree": 0}}, "all methods": {"on_each_member's_sign": {"agree": 1, "disagree": 1}, "on_each_pair's_order": {"agree": 1, "disagree": 0}}, "HSE06-D3(BJ) against r²SCAN+rVV10": {"on_each_member's_sign": {"agree": 2, "disagree": 0}, "on_each_pair's_order": {"agree": 1, "disagree": 0}, "mean_difference": -0.015, "mean_absolute_difference_as_percent_of_the_mean_size": 6.0, "mean_absolute_difference_in_changes_between_members_as_percent_of_their_mean_size": 23.6}, "rev-vdW-DF2 against r²SCAN+rVV10": {"on_each_member's_sign": {"agree": 2, "disagree": 0}, "on_each_pair's_order": {"agree": 1, "disagree": 0}, "mean_difference": -0.29, "mean_absolute_difference_as_percent_of_the_mean_size": 26.7, "mean_absolute_difference_in_changes_between_members_as_percent_of_their_mean_size": 80.0}, "RPBE against r²SCAN+rVV10": {"on_each_member's_sign": {"agree": 1, "disagree": 1}, "on_each_pair's_order": {"agree": 1, "disagree": 0}, "mean_difference": -0.64, "mean_absolute_difference_as_percent_of_the_mean_size": 59.0, "mean_absolute_difference_in_changes_between_members_as_percent_of_their_mean_size": 80.0}}}]}